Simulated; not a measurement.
{"formula": "Ca2GaNbO6", "space_group": "C2/m", "property": "dielectric response", "method": {"name": "r²SCAN perturbation theory, at 0 K", "program": "dft", "known_error": "In our tests against measurements, in r²SCAN, electronic permittivities under 5, in transition metals' compounds, were typically 10% off (4 crystals), and static ones from 20 to 40 were 16% off (20, mostly measured at room temperature)."}, "notes": ["The indices and the reflectance, at normal incidence, hold well below the gap and above the vibrations, and the polarisability is by Clausius and Mossotti's relation. A single permittivity is a mean over directions, and the single index and the reflectance follow from the mean electronic permittivity. The principal indices are listed lowest first, and the birefringence is their spread.", "Tensors have x along a and y in the plane of a and b, and a Born tensor is that of the atom at its site's listed position, with a row for each direction of the field. An element's sites are numbered in the structure's order.", "The listed frequencies are harmonic, at Γ and transverse, with each degenerate set given once. Stability away from Γ wasn't calculated.", "The remaining notes are on the crystal's structure and ground state.", "In a wide-gap oxide of Ti, V, Nb, Ta, Mo or W, the gap in r²SCAN is typically 0 to 15% below the measured edge of absorption, by our tests."], "caution": "Some of these results are doubtful; see the notes after them.", "values": {"static_permittivity": 34.3, "electronic_permittivity": 4.42, "ionic_permittivity": 29.8, "refractive_index": 2.1, "principal_refractive_indices": [2.094, 2.099, 2.112], "birefringence": 0.018, "reflectance_below_the_gap": 0.126, "electronic_polarisability_Å3_per_formula_unit": 14.7, "static_permittivity_tensor": [[26.1, 0, 5.5], [0, 49.7, 0], [5.5, 0, 26.9]], "electronic_permittivity_tensor": [[4.41, 0, 0.01], [0, 4.39, 0], [0.01, 0, 4.46]], "born_charges_e": [{"site": "Ca", "mean": 2.47, "tensor": [[2.42, 0, -0.2], [0, 2.46, 0], [0.03, 0, 2.53]]}, {"site": "Ga", "mean": 4.17, "tensor": [[4.21, 0, 0.54], [0, 4.16, 0], [-0.5, 0, 4.12]]}, {"site": "Nb", "mean": 6.54, "tensor": [[6.47, 0, -0.22], [0, 6.38, 0], [0.38, 0, 6.78]]}, {"site": "O1", "mean": -2.61, "tensor": [[-3.78, 0, -0.76], [0, -1.73, 0], [-0.81, 0, -2.32]]}, {"site": "O2", "mean": -2.61, "tensor": [[-1.99, -0.45, 0.4], [-0.38, -3.0, 1.1], [0.42, 0.96, -2.83]]}], "infrared_active_frequencies_cm-1": [110, 190, 213, 235, 236, 255, 264, 292, 325, 332, 344, 366, 583, 594, 635], "permittivity_that_each_adds": [10.9, 3.47, 4.04, 1.6, 0.69, 1.2, 3.78, 0.68, 0.21, 0.85, 0.51, 0.57, 0.45, 0.52, 0.36], "other_optical_frequencies_cm-1": [92, 105, 198, 202, 225, 304, 432, 452, 470, 535, 546, 827], "highest_polar_longitudinal_frequency_cm-1": 788}, "structure": {"cell": {"a": 9.423, "b": 5.478, "c": 5.475, "beta": 125.27}, "sites": [["Ca", "4i", 0.2511, 0, 0.7659], ["Ga", "2a", 0, 0, 0], ["Nb", "2d", 0, 0.5, 0.5], ["O", "4i", 0.2507, 0, 0.3411], ["O", "8j", 0.0492, 0.2491, 0.7998]], "relaxed_in": "r²SCAN", "starting_structure": "a calculated one from the Alexandria database"}, "ground_state": {"method": "r²SCAN", "program": "dft", "energy_above_hull_meV_per_atom": 18, "magnetic_order": "none"}, "notes_on_the_results": {"notes": ["The k-mesh may be coarse for the vibrations. It wasn't refined further, since a small error in their forces would change the static permittivity by under 4%.", "Of the 29.8 that the ions add to the mean permittivity, 10.9 comes from the vibration at 110 cm⁻¹ (kinetic energy 50% Ca and 48% O), 4.04 from that at 213 cm⁻¹ (55% Ga and 30% O) and 3.78 from that at 264 cm⁻¹ (46% O, 28% Ga, 13% Nb and 13% Ca). The polar vibrations' mean frequency, weighted by what each adds and taken over inverse squares, is 156 cm⁻¹.", "The lowest optical vibration's kinetic energy is 99% O, and the highest one's 100% O.", "The structure's symmetry forbids piezoelectricity."]}, "run_times": {"this_property": ["r²SCAN DFPT Γ-point phonons, permittivity and Born charges with their ground state (10 atoms, 72 k-points, further k-points of its own for the field's response): 37 s on 16 vCPUs (AMD EPYC)."]}}